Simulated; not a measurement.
{"formula": "MgBe2S3", "space_group": "Cc", "property": "Seebeck coefficient against doping and temperature", "of": {"carriers": "holes"}, "method": {"name": "Boltzmann equation at a constant relaxation time, on r²SCAN's bands with spin–orbit coupling", "program": "The DFT code and BoltzTraP2 26.3.1", "known_error": "In our only tests with gaps over 1 eV in r²SCAN, on three oxides and TiCoSb, whose gaps reach 2.2 eV, it fell short of all 14 measured coefficients, typically by a third."}, "notes": ["BoltzTraP2 interpolated the bands from 406 k-points that symmetry leaves distinct, and misses further points near the edges by about 2 meV.", "Each mass is that of one parabolic band with as many holes and the same conductivity or Seebeck coefficient.", "The values without an axis are for grains of all orientations side by side. In so low a symmetry the axes are the conductivity's principal ones, which are found anew at each doping and temperature.", "While one sign of carrier conducts, the coefficient depends on how the relaxation time changes with energy, and not on its length. The second set of values has scattering in proportion to the density of states, which in doped crystals missed measurements by more, nearly always falling short, and sometimes had the wrong sign.", "Doping only moves the Fermi level in the static crystal's bands, which is crude at 10²¹ per cm³. Phonon drag and polarons are left out, and whether the crystal can be so doped or so heated isn't calculated.", "The remaining notes are on the crystal's structure and ground state.", "The gap in r²SCAN is typically 20 to 30% too narrow, by our tests."], "caution": "Some of these results are doubtful; see the notes after them.", "structure": {"cell": {"a": 6.264, "b": 10.977, "c": 6.203, "beta": 108.31}, "sites": [["Mg", "4a", 0, 0.0883, 0], ["Be", "4a", 0.0028, 0.4168, 0.994], ["Be", "4a", 0.4956, 0.243, 0.9931], ["S", "4a", 0.3538, 0.3978, 0.0944], ["S", "4a", 0.3583, 0.2302, 0.627], ["S", "4a", 0.4072, 0.0803, 0.1303]], "relaxed_in": "r²SCAN", "starting_structure": "a calculated one from the Alexandria database"}, "values": {"net_doping_per_cm3": [1e+18, 1e+19, 1e+20, 1e+21], "seebeck_coefficient_microvolt_per_K": {"300 K": [564, 369, 198, 87], "600 K": [700, 502, 310, 145], "900 K": [761, 563, 367, 182]}, "seebeck_coefficient_with_scattering_by_density_of_states_microvolt_per_K": {"300 K": [458, 265, 104, 42], "600 K": [592, 394, 209, 79], "900 K": [668, 471, 278, 114]}, "seebeck_coefficient_by_axis_microvolt_per_K": {"best conducting": {"300 K": [542, 347, 175, 72], "600 K": [671, 474, 283, 127], "900 K": [738, 540, 344, 166]}, "second": {"300 K": [610, 416, 240, 99], "600 K": [736, 538, 343, 161], "900 K": [786, 587, 390, 197]}, "third": {"300 K": [605, 410, 235, 100], "600 K": [732, 534, 339, 157], "900 K": [780, 582, 384, 191]}}, "conductivity_over_relaxation_time_1e18_per_ohm_m_s": {"300 K": [0.028, 0.28, 2.5, 22], "600 K": [0.023, 0.23, 2.3, 21], "900 K": [0.02, 0.2, 2.0, 19]}, "conductivity_over_relaxation_time_by_axis_1e18_per_ohm_m_s": {"best conducting": {"300 K": [0.056, 0.55, 4.8, 31], "600 K": [0.038, 0.38, 3.6, 28], "900 K": [0.029, 0.29, 2.9, 24]}, "second": {"300 K": [0.015, 0.15, 1.6, 20], "600 K": [0.018, 0.18, 1.8, 19], "900 K": [0.018, 0.18, 1.8, 18]}, "third": {"300 K": [0.012, 0.12, 1.3, 16], "600 K": [0.014, 0.14, 1.4, 15], "900 K": [0.014, 0.14, 1.4, 14]}}, "fermi_level_below_the_valence_band_top_eV": {"300 K": [-0.1, -0.04, 0.04, 0.16], "600 K": [-0.27, -0.15, -0.03, 0.13], "900 K": [-0.47, -0.29, -0.11, 0.1]}, "conductivity_mass_in_electron_masses": {"300 K": [1.0, 1.0, 1.1, 1.3], "600 K": [1.2, 1.2, 1.2, 1.4], "900 K": [1.4, 1.4, 1.4, 1.5]}, "seebeck_mass_in_electron_masses": {"300 K": [1.7, 1.8, 2.0, 3.0], "600 K": [2.5, 2.5, 2.6, 2.9], "900 K": [2.7, 2.7, 2.7, 2.7]}, "highest_power_factor_over_relaxation_time_1e10_W_per_m_K2_s": {"300 K": 17, "600 K": 43, "900 K": 62}, "doping_at_that_power_factor_per_cm3": {"300 K": 1e+21, "600 K": 1e+21, "900 K": 1e+21}, "seebeck_coefficient_at_that_power_factor_microvolt_per_K": {"300 K": 88, "600 K": 145, "900 K": 182}, "with_a_coefficient_of_at_least_100_microvolt_per_K": {"highest_power_factor_over_relaxation_time_1e10_W_per_m_K2_s": {"300 K": 16}, "doping_at_that_power_factor_per_cm3": {"300 K": 7e+20}, "seebeck_coefficient_at_that_power_factor_microvolt_per_K": {"300 K": 101}}, "gap_of_these_bands_eV": 3.59}, "ground_state": {"method": "r²SCAN", "program": "dft", "energy_above_hull_meV_per_atom": 66, "magnetic_order": "none"}, "notes_on_the_results": {"notes": ["The bands have a gap of 3.59 eV, against a gap of 3.61 eV without spin–orbit coupling.", "Within 0.3 eV of their top, the valence bands have maxima at Γ (one valley), at Γ (one valley, 0.06 eV lower) and at Γ (one valley, 0.14 eV lower).", "The highest power factor is sought among the dopings of 10¹⁷ to 10²¹ per cm³ that give the coefficient the carriers' own sign, and leave the Fermi level within 0.5 eV of the gap. At 600 and 900 K it is still rising at one of those limits. At 300 K its coefficient is under 100 μV/K in size, so the carriers' own conduction of heat would leave a poor thermoelectric."]}, "run_times": {"this_property": ["r²SCAN+SOC single point with band energies, 3 runs (12 atoms, 60 k-points): from 18 s (bands at 64 k-points) to 41 s (bands at 211 k-points) on 16 vCPUs (AMD EPYC), summing to 98 s.", "BoltzTraP2, band interpolation and Boltzmann transport (12 atoms, 16 bands, 406 irreducible k-points): 9 s on 4 vCPUs (AMD EPYC).", "BoltzTraP2, band interpolation and search for valleys (12 atoms, 16 bands, 406 irreducible k-points): 4 s on 4 vCPUs (AMD EPYC).", "Together these used 27 vCPU-minutes."]}}